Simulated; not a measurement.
{"formula": "YScPtAu", "space_group": "P4mm", "property": "relaxed structure and formation energy", "method": {"name": "r²SCAN", "program": "dft", "known_error": "On alloys and other crystals with few anions or none in our tests, it missed measured formation enthalpies by 0.05 eV per atom and volumes by 1.5% on average. Its competing phases and elements may have used any of our builds. Put on one zero, their energies agreed within 0.13 meV per atom in nine of ten, but about one magnetic run in fifty ended in another state."}, "notes": ["A learned potential took the relaxation's first steps, and DFT finished it. No distortion of lower symmetry was looked for, except any that an order of spins or orbitals brings, so the crystal may be unstable against one.", "The values with spin–orbit coupling rest on a further run, with no atom moved. All the others leave it out.", "The hull is built from a list of measured and predicted phases of these elements, in the same method. Most of those were relaxed by a learned potential and then loosely by DFT, which in a few left the potential's cell as it was.", "In our tests the cohesive energies of 22 transition metals missed by 0.4 eV per atom on average, and a compound carries its elements' errors in proportion.", "The states at the Fermi level are averaged over about 0.1 eV.", "Our list of phases has no other structure of this formula, so none was compared."], "values": {"formation_energy_eV_per_atom": -1.078, "energy_above_hull_meV_per_atom": 60, "cohesive_energy_eV_per_atom": 5.39, "band_gap_eV": 0.0, "states_at_fermi_level_per_eV_per_atom": 0.69, "unenhanced_sommerfeld_coefficient_mJ_per_K2_per_mol_of_atoms": 1.62, "density_g_per_cm3": 10.77, "volume_Å3_per_atom": 20.26, "magnetic_order": "none", "formation_energy_with_spin_orbit_eV_per_atom": -1.083, "band_gap_with_spin_orbit_eV": 0.0, "states_at_fermi_level_with_spin_orbit_per_eV_per_atom": 0.59, "dimensions_of_bonding": 3, "is_polar": true, "nearest_neighbours_Å": {"Sc–Pt": 2.84, "Sc–Au": 2.92, "Y–Pt": 3.04}, "neighbours": {"Y": "4 Pt at 3.04 Å, 4 Au at 3.12 Å, 2 Sc at 3.34 and 3.62 Å and 4 Y at 3.41 Å", "Sc": "4 Pt at 2.84 Å, 4 Au at 2.92 Å, 2 Y at 3.34 and 3.62 Å and 4 Sc at 3.41 Å", "Pt": "4 Sc at 2.84 Å, 4 Y at 3.04 Å, 1 Au at 3.13 Å and 4 Pt at 3.41 Å", "Au": "4 Sc at 2.92 Å, 4 Y at 3.12 Å, 1 Pt at 3.13 Å and 4 Au at 3.41 Å"}, "lowest_mixture_of_other_formulas": [{"formula": "YAu", "space_group": "Cmcm", "share_of_atoms": 0.5, "formation_energy_eV_per_atom": -0.957, "structure_is_from": "the Materials Project"}, {"formula": "ScPt", "space_group": "Cmcm", "share_of_atoms": 0.5, "formation_energy_eV_per_atom": -1.32, "structure_is_from": "OQMD"}], "energy_above_that_mixture_meV_per_atom": 60}, "structure": {"cell": {"a": 3.414, "c": 6.956}, "sites": [["Y", "1a", 0, 0, 0], ["Sc", "1a", 0, 0, 0.4798], ["Pt", "1b", 0.5, 0.5, 0.2651], ["Au", "1b", 0.5, 0.5, 0.715]], "relaxed_in": "r²SCAN", "before_relaxation": {"source": "a calculated one from the Alexandria database", "space_group": "P4mm", "cell": {"a": 3.431, "c": 7.006}, "sites": [["Y", "1a", 0, 0, 0], ["Sc", "1a", 0, 0, 0.4837], ["Pt", "1b", 0.5, 0.5, 0.2663], ["Au", "1b", 0.5, 0.5, 0.7173]]}}, "notes_on_the_results": {"notes": ["The formation energy is relative to hcp Y (ferromagnetic in r²SCAN, unlike the real metal; the moments lower that metal by about 40 meV per Y atom), hcp Sc (ferromagnetic in r²SCAN, unlike the real metal; the moments lower that metal by about 40 meV per Sc atom), fcc Pt and fcc Au.", "The ScPt in the mixture lies 15 meV per atom below a measured form, which is in space group Pm-3m (COD 1523662).", "No lower state came from starting with parallel or opposed spins."]}, "run_times": {"relaxation_and_ground_state": ["The learned potential PET-MAD, first guess at the structure, which DFT may not use (4 atoms): 13 s on 4 vCPUs (AMD EPYC).", "r²SCAN single point, 10 runs: from 6 s (4 atoms, 400 k-points, light settings) to 21 s (8 atoms, 192 k-points, spin-polarised, light settings) on 4 vCPUs (AMD EPYC), summing to 1.9 min.", "r²SCAN relaxation (4 atoms, 486 k-points, 5 steps): 16 s on 4 vCPUs (AMD EPYC).", "r²SCAN relaxation (4 atoms, 2,700 k-points, 6 steps): 15 s on 16 vCPUs (AMD EPYC).", "r²SCAN single point with band energies (4 atoms, 512 k-points, bands at 256 k-points): 17 s on 4 vCPUs (AMD EPYC).", "r²SCAN single point with density of states (4 atoms, 1,728 k-points): 13 s on 4 vCPUs (AMD EPYC).", "r²SCAN+SOC single point with density of states (4 atoms, 1,728 k-points): 16 s on 16 vCPUs (AMD EPYC).", "Together these used 20 vCPU-minutes."]}}